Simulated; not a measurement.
{"formula": "ZnMnFe4O8", "space_group": "F-43m", "property": "effective masses", "method": {"name": "r²SCAN+U without spin–orbit coupling or phonons, as the bare bands' conductivity masses, averaged over each edge's carriers at 300 K", "program": "The DFT code and BoltzTraP2 26.3.1", "known_error": "We have no test on magnets, whose masses depend strongly on the functional and the U."}, "notes": ["The distance to the next band is the least at one k-point, among the states within 0.1 eV of the edge.", "A density-of-states mass is that of one band with both spins which would hold as many carriers.", "The moments are held in their order, which a real crystal may have lost at 300 K. Another order, even of nearly the same energy, can halve or double a heavy mass.", "These masses can depend strongly on the U, and with the same U two codes differed by a quarter in one of our tests. Real carriers in such a crystal may hop as small polarons, which are left out.", "The remaining notes are on the crystal's structure and ground state.", "In our tests on oxides, the gap in r²SCAN with a U missed measured ones by 0.5 eV on average, and was about as often too wide as too narrow.", "r²SCAN+U can choose the wrong magnetic order, or give one to a crystal that really has none."], "caution": "Some of these results are doubtful; see the notes after them.", "values": {"electron_mass_mₑ": 1.6, "electron_density_of_states_mass_mₑ": 1.5, "effective_density_of_conduction_states_at_300_K_per_cm3": 4.7e+19, "conduction_bottom_at": "Γ", "distance_to_the_next_conduction_band_of_its_spin_eV": 0.0, "distance_to_the_conduction_bottom_of_the_other_spin_eV": 1.92, "hole_mass_mₑ": 1.6, "hole_density_of_states_mass_mₑ": 2.7, "effective_density_of_valence_states_at_300_K_per_cm3": 1.1e+20, "valence_top_at": "Γ", "distance_to_the_next_valence_band_of_its_spin_eV": 0.0, "distance_to_the_valence_top_of_the_other_spin_eV": 0.39}, "structure": {"cell": {"a": 8.492}, "sites": [["Zn", "4a", 0, 0, 0], ["Mn", "4c", 0.25, 0.25, 0.25], ["Fe", "16e", 0.6247, 0.6247, 0.6247], ["O", "16e", 0.3862, 0.3862, 0.3862], ["O", "16e", 0.8652, 0.8652, 0.8652]], "relaxed_in": "r²SCAN+U (U = 1.7 eV on Mn and 2.5 eV on Fe)", "starting_structure": "a calculated one from the Materials Project"}, "ground_state": {"method": "r²SCAN+U", "program": "dft", "energy_above_hull_meV_per_atom": 0, "magnetic_order": "ferrimagnetic"}, "notes_on_the_results": {"notes": ["Two bands of one spin meet at the conduction bottom.", "Three bands of one spin meet at the valence top."]}, "run_times": {"this_property": ["r²SCAN+U single point with band energies, 2 runs (14 atoms, 6×6×6 k-mesh, spin-polarised): 29 s (bands at 20 k-points) and 29 s (bands at 29 k-points) on 4 vCPUs (AMD EPYC).", "r²SCAN+U single point with band energies, 4 runs (14 atoms, 6×6×6 k-mesh, spin-polarised): from 16 s (bands at 68 k-points) to 57 s (bands at 320 k-points) on 16 vCPUs (AMD EPYC), summing to 2.1 min.", "BoltzTraP2, band interpolation and Boltzmann transport (14 atoms, 11 bands, 181 irreducible k-points): 12 s on 4 vCPUs (Intel Xeon).", "Together these used 38 vCPU-minutes."]}}